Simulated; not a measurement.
{"material": "amorphous SiO₂/largely crystalline HfO₂ with an oxide layer of 50% Ac and 50% Ce, at 3.6×10¹⁴ cations/cm²", "family": "thinner and thicker dipole layers between amorphous silica and largely crystalline hafnia", "design": {"dopant": "Ce", "codopant": "Ac", "share": 50, "cations": 4}, "added_cations_1e14_per_cm2": {"Ac": 1.81, "Ce": 1.81}, "method": "Learned potentials made this structure. NEP89 quenched the two films, and PET-MAD relaxed them, and then, with every mass set to 25 u, melted the middle of the stack at 5000 K, held it at 3200 K for 4.5 ps, cooled it to 1400 K in 9 ps and then to 100 K, and relaxed it. r²SCAN at 500 eV (PAW, Γ point, dipole correction) then relaxed it for up to 12 steps, towards 0.12 eV/Å. Atoms tagged 0 stayed where the potentials put them, and those tagged 2 moved as one body. The undoped stacks' and crystalline oxides' values were calculated beforehand in the DFT code, with the same PAW files. A threshold shift is the vacuum step of a blank, which is the same stack with a layer of HfO₂, less this stack's. The blank's layer has as many cations as this one. What HSE06 adds to the blank is taken from a blank with eight. No cell was tested for whether bonds still join the silica to the hafnia.", "check_against_measurements": "At this dose the method failed its check. With La, Al and Y, mean shifts from the blank were 0.165 V off, where predicting no shift gives 0.166, though the three came out in the measured order. From the stack with no layer, which wasn't the check's zero, they were 0.05 V off. The measured values were interpolated or scaled from other doses, and the other elements and quantities are unchecked at this one. No measured shift was compared for Ac. No measured shift was compared for Ce.", "limits": "There is no silicon channel, gate metal or fixed charge, and the layer was put at the interface by hand. The potentials have no explicit long-range electrostatics. PET-MAD's energies favour large dipoles more than r²SCAN's do, so it probably exaggerates differences between layers. The slab's free faces can set its gap. The melt's height is fixed by an assumed volume for each oxide, which the added thickness mostly repeats.", "note": "This is one small glass. Its step scatters from glass to glass by 0.6 to 1.2 V, depending on the layer, so only the mean of many is a prediction. A state's shares are as the DFT code divides it among the atoms, and another division would give other shares.", "zero_of_the_shifts": "The blank only adds HfO₂ to HfO₂, which should shift nothing, yet its vacuum step lies 0.21 ± 0.05 V from that of the stack with no layer, for an unknown cause. So the zero of these shifts is unsure by about that much, and those from the blank were mostly more negative than the measured ones.", "threshold_shift_of_all_cells_V": {"mean": -0.385, "standard_error": 0.079, "cells": 124, "mean_from_the_stack_with_no_layer": -0.179}, "r2SCAN": {"vacuum_step_hafnia_less_silica_eV": -1.795, "slab_gap_eV": 1.335, "highest_filled_state_shares": {"Si": 0.03, "O": 0.93, "Hf": 0.01, "Ac": 0.03, "Ce": 0.0}, "lowest_empty_state_shares": {"Si": 0.0, "O": 0.05, "Hf": 0.0, "Ac": 0.0, "Ce": 0.95}, "threshold_shift_V": 1.129, "largest_force_left_eV_per_angstrom": 0.174, "dopants": {"Ac": {"effective_coordination_number": 5.58, "oxygen_bond_angstrom": 2.508, "share_of_its_oxygens_on_Si": 0.5, "share_of_its_oxygens_on_Hf": 0.58}, "Ce": {"effective_coordination_number": 6.5, "oxygen_bond_angstrom": 2.299, "share_of_its_oxygens_on_Si": 0.42, "share_of_its_oxygens_on_Hf": 0.67}}, "Si_O_Si_bridges": 42, "oxygens_on_one_Si": 12, "O_O_bonds": 0}, "structure_from_the_learned_potentials": {"cell_angstrom": [10.5, 10.5, 28.0], "elements": "Si O Si O O O O O O Si O O Si O O O Si O O O Si O O O Si O O O O O Si O Si Si Si Si Si Si O O O O O Si Si O O O Si O O Si O Si Si O O Si O Si O O O O Si O O O O O Si O O O O Hf O O O O Hf O O Hf O Hf Hf O O O O O Hf O Hf O Hf O Hf Hf Hf O Hf O Hf O Hf O Hf O O Hf O O Hf O Hf O O O O O O Hf Hf Hf Hf O O O O Hf O O O O O O O O O Hf O O Ac Ce Ac O O O O Ce O O O", "tags": "11010110011110111000000011111010111100011100100100101001100110111001000112222112122212121111211211121212221122211211221112111221122222221111221211111111111", "positions_angstrom": [[2.159, 0.352, 15.859], [8.676, 0.318, 11.948], [9.562, 9.841, 6.397], [10.303, 7.066, 11.37], [8.583, 8.67, 5.789], [1.586, 3.942, 12.344], [1.807, 1.404, 11.813], [3.155, 3.699, 7.952], [9.185, 4.072, 5.692], [4.653, 3.959, 10.708], [2.841, 0.374, 9.678], [3.645, 10.416, 15.45], [8.409, 7.657, 9.174], [2.905, 9.26, 7.684], [4.115, 8.636, 10.001], [5.876, 3.554, 9.72], [2.827, 9.31, 9.282], [1.441, 1.63, 7.387], [7.373, 2.01, 5.871], [2.531, 6.176, 7.402], [7.741, 3.559, 6.323], [5.068, 5.57, 7.681], [2.299, 7.861, 5.461], [6.284, 1.317, 8.143], [3.217, 1.077, 11.091], [1.274, 3.003, 9.713], [9.23, 8.933, 9.884], [9.999, 2.507, 11.645], [7.647, 2.662, 12.592], [8.574, 0.166, 7.414], [7.579, 9.615, 12.182], [7.752, 3.458, 7.978], [4.874, 9.093, 11.371], [6.889, 2.573, 8.996], [4.904, 7.267, 13.952], [8.505, 1.883, 11.482], [7.122, 0.737, 6.886], [2.515, 6.272, 5.784], [0.587, 4.054, 7.407], [4.159, 0.002, 11.885], [5.205, 4.374, 12.163], [3.789, 5.136, 9.886], [2.121, 0.061, 5.483], [1.067, 1.28, 5.818], [8.714, 6.85, 11.792], [4.037, 5.784, 5.307], [10.129, 0.573, 5.484], [1.501, 8.523, 9.817], [3.575, 5.255, 8.236], [0.416, 9.106, 6.908], [3.546, 6.703, 14.663], [7.108, 8.424, 6.488], [8.437, 5.518, 12.632], [5.492, 5.781, 6.121], [1.964, 9.177, 6.358], [7.81, 6.777, 10.402], [6.443, 9.395, 11.017], [1.657, 3.068, 8.124], [7.347, 8.009, 8.047], [1.087, 2.821, 11.334], [9.876, 6.968, 8.761], [6.373, 9.893, 6.328], [4.714, 7.917, 12.462], [3.885, 2.523, 10.868], [0.049, 7.897, 9.978], [0.985, 2.749, 5.109], [1.237, 5.369, 5.236], [7.945, 1.918, 10.009], [6.233, 7.219, 5.855], [6.572, 4.59, 5.795], [0.334, 4.105, 5.806], [8.271, 8.211, 12.577], [6.722, 10.17, 13.418], [2.347, 8.25, 21.07], [0.584, 3.316, 22.885], [4.096, 7.136, 21.357], [5.841, 5.73, 20.871], [2.434, 4.157, 17.159], [5.714, 1.559, 17.199], [7.6, 0.509, 22.822], [5.844, 0.236, 18.732], [4.092, 3.32, 22.884], [0.59, 0.507, 22.828], [4.09, 1.885, 21.359], [9.352, 6.918, 17.27], [0.596, 7.133, 21.364], [9.45, 5.598, 18.794], [7.588, 3.319, 22.881], [7.619, 1.18, 15.54], [5.936, 6.952, 17.247], [9.284, 9.399, 17.202], [6.092, 4.041, 17.636], [9.338, 4.469, 22.458], [4.273, 3.008, 15.438], [5.674, 5.668, 18.776], [2.334, 0.473, 20.873], [9.326, 0.354, 18.701], [1.838, 9.581, 16.883], [6.93, 4.492, 13.404], [2.338, 4.468, 22.458], [2.314, 0.275, 18.807], [5.84, 3.001, 21.063], [0.467, 8.207, 17.642], [4.088, 5.76, 22.825], [0.586, 1.883, 21.356], [4.102, 8.568, 22.885], [7.559, 2.761, 16.923], [0.57, 6.94, 19.252], [5.841, 4.47, 22.452], [7.595, 8.569, 22.883], [5.846, 8.253, 21.062], [7.618, 8.185, 17.646], [9.005, 4.004, 17.738], [9.339, 5.729, 20.878], [2.388, 5.584, 18.704], [7.653, 3.75, 15.152], [9.349, 9.721, 22.454], [9.349, 8.251, 21.07], [5.308, 8.487, 14.959], [6.027, 6.126, 14.04], [0.663, 4.468, 18.932], [0.6, 8.566, 22.891], [2.117, 6.975, 17.2], [0.541, 3.066, 17.448], [4.2, 3.003, 17.454], [7.591, 1.885, 21.352], [5.849, 9.718, 22.454], [6.168, 9.534, 17.058], [0.618, 1.669, 19.178], [5.843, 0.476, 20.871], [7.587, 5.761, 22.83], [7.596, 7.136, 21.358], [4.092, 0.509, 22.827], [2.337, 2.997, 21.073], [9.344, 0.476, 20.867], [2.332, 5.725, 20.875], [7.585, 9.501, 19.139], [4.009, 9.662, 18.559], [4.055, 4.42, 18.987], [4.02, 1.638, 19.182], [0.59, 5.758, 22.835], [2.347, 9.718, 22.459], [7.607, 1.594, 19.057], [9.338, 3.003, 21.065], [9.648, 1.88, 14.365], [5.756, 0.4, 15.079], [2.631, 4.382, 14.458], [2.262, 1.533, 17.072], [0.585, 9.62, 19.078], [7.598, 6.639, 19.195], [0.5, 3.475, 15.486], [4.082, 8.189, 16.756], [4.055, 6.914, 19.168], [1.073, 0.603, 14.773], [9.556, 1.643, 17.093]]}, "structure_after_r2SCAN": {"cell_angstrom": [10.5, 10.5, 28.0], "elements": "Si O Si O O O O O O Si O O Si O O O Si O O O Si O O O Si O O O O O Si O Si Si Si Si Si Si O O O O O Si Si O O O Si O O Si O Si Si O O Si O Si O O O O Si O O O O O Si O O O O Hf O O O O Hf O O Hf O Hf Hf O O O O O Hf O Hf O Hf O Hf Hf Hf O Hf O Hf O Hf O Hf O O Hf O O Hf O Hf O O O O O O Hf Hf Hf Hf O O O O Hf O O O O O O O O O Hf O O Ac Ce Ac O O O O Ce O O O", "tags": "11010110011110111000000011111010111100011100100100101001100110111001000112222112122212121111211211121212221122211211221112111221122222221111221211111111111", "positions_angstrom": [[1.526, 0.782, 15.818], [8.536, 0.577, 12.047], [9.562, 9.841, 6.397], [10.237, 7.322, 11.51], [8.583, 8.67, 5.789], [1.471, 4.163, 12.233], [1.696, 1.557, 11.807], [3.155, 3.699, 7.952], [9.185, 4.072, 5.692], [4.598, 4.043, 10.65], [2.784, 0.478, 9.688], [2.998, 10.703, 15.474], [8.392, 7.784, 9.229], [2.905, 9.26, 7.684], [4.116, 8.813, 10.022], [5.727, 3.605, 9.571], [2.802, 9.412, 9.28], [1.441, 1.63, 7.387], [7.373, 2.01, 5.871], [2.531, 6.176, 7.402], [7.741, 3.559, 6.323], [5.068, 5.57, 7.681], [2.299, 7.861, 5.461], [6.284, 1.317, 8.143], [3.097, 1.216, 11.105], [1.271, 3.052, 9.696], [9.236, 9.091, 9.846], [9.893, 2.729, 11.53], [7.577, 2.982, 12.611], [8.574, 0.166, 7.414], [7.469, 9.891, 12.42], [7.752, 3.458, 7.978], [4.712, 9.241, 11.468], [6.808, 2.619, 8.967], [4.544, 7.536, 14.046], [8.415, 2.133, 11.515], [7.122, 0.737, 6.886], [2.515, 6.272, 5.784], [0.587, 4.054, 7.407], [3.993, 0.148, 11.983], [5.236, 4.56, 12.02], [3.712, 5.217, 9.875], [2.121, 0.061, 5.483], [1.067, 1.28, 5.818], [8.637, 7.145, 11.928], [4.037, 5.784, 5.307], [10.129, 0.573, 5.484], [1.494, 8.613, 9.853], [3.575, 5.255, 8.236], [0.416, 9.106, 6.908], [3.14, 7.12, 14.796], [7.108, 8.424, 6.488], [8.306, 5.866, 12.831], [5.492, 5.781, 6.121], [1.964, 9.177, 6.358], [7.741, 7.058, 10.536], [6.293, 9.587, 11.332], [1.657, 3.068, 8.124], [7.347, 8.009, 8.047], [0.983, 2.965, 11.312], [9.843, 7.018, 8.912], [6.373, 9.893, 6.328], [4.369, 8.06, 12.503], [3.861, 2.617, 10.931], [0.022, 8.036, 10.049], [0.985, 2.749, 5.109], [1.237, 5.369, 5.236], [7.755, 2.022, 10.093], [6.233, 7.219, 5.855], [6.572, 4.59, 5.795], [0.334, 4.105, 5.806], [8.246, 8.512, 12.729], [6.823, 10.506, 13.756], [1.497, 8.768, 21.038], [-0.266, 3.835, 22.854], [3.246, 7.655, 21.325], [4.991, 6.248, 20.84], [1.508, 4.63, 17.181], [4.782, 2.028, 17.154], [6.75, 1.028, 22.79], [4.937, 0.744, 18.696], [3.242, 3.839, 22.852], [-0.26, 1.026, 22.796], [3.239, 2.404, 21.327], [8.528, 7.399, 17.232], [-0.254, 7.652, 21.332], [8.603, 6.107, 18.766], [6.737, 3.838, 22.85], [6.777, 1.42, 15.902], [5.111, 7.407, 17.214], [8.457, 9.874, 17.155], [5.278, 4.518, 17.646], [8.488, 4.987, 22.427], [3.353, 3.662, 15.44], [4.826, 6.147, 18.753], [1.484, 0.991, 20.842], [8.482, 0.803, 18.69], [1.03, 10.06, 16.832], [6.688, 4.826, 13.381], [1.487, 4.987, 22.427], [1.486, 0.778, 18.779], [4.989, 3.519, 21.032], [-0.352, 8.7, 17.586], [3.238, 6.278, 22.793], [-0.265, 2.401, 21.325], [3.252, 9.087, 22.854], [6.703, 3.192, 17.016], [-0.272, 7.469, 19.213], [4.99, 4.988, 22.421], [6.745, 9.087, 22.851], [4.996, 8.771, 21.03], [6.784, 8.664, 17.61], [8.161, 4.488, 17.745], [8.488, 6.247, 20.846], [1.527, 6.077, 18.671], [6.926, 3.899, 15.143], [8.498, 10.24, 22.423], [8.499, 8.769, 21.038], [4.914, 8.874, 14.911], [5.663, 6.394, 14.086], [-0.205, 5.0, 18.952], [-0.25, 9.084, 22.859], [1.294, 7.452, 17.126], [-0.342, 3.582, 17.449], [3.33, 3.503, 17.377], [6.741, 2.403, 21.321], [4.998, 10.237, 22.422], [5.266, 9.973, 17.072], [-0.175, 2.181, 19.152], [4.993, 0.995, 20.84], [6.736, 6.28, 22.799], [6.745, 7.654, 21.326], [3.242, 1.028, 22.795], [1.487, 3.515, 21.042], [8.494, 0.994, 20.835], [1.482, 6.243, 20.844], [6.75, 10.005, 19.081], [3.156, 10.133, 18.547], [3.2, 4.929, 18.932], [3.178, 2.121, 19.194], [-0.26, 6.276, 22.804], [1.497, 10.237, 22.427], [6.749, 2.102, 19.035], [8.488, 3.522, 21.033], [8.818, 1.875, 14.586], [5.16, 0.633, 15.006], [1.642, 4.925, 14.478], [1.598, 1.964, 17.021], [-0.254, 10.116, 19.026], [6.753, 7.168, 19.168], [-0.387, 3.815, 15.488], [3.284, 8.62, 16.705], [3.214, 7.414, 19.117], [0.549, 1.078, 14.648], [8.748, 2.092, 17.149]]}, "run_times": ["melt and quench of 2 cells with the learned potential PET-MAD, 64 runs (155 atoms): 1,849 to 4,348 s each on 4 vCPUs (AMD EPYC, Intel Xeon).", "r²SCAN relaxation, 128 runs (155 atoms): 403 to 8,822 s each on 16 vCPUs (AMD EPYC, Intel Xeon).", "HSE06 single point, 4 runs (155 atoms): 722 to 1,228 s each on 16 vCPUs (AMD EPYC, Intel Xeon)."]}